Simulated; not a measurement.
{"formula": "AgIn5Te8", "space_group": "F-43m", "property": "relaxed structure and formation energy", "method": {"name": "r²SCAN+rVV10", "program": "dft"}, "notes": ["A learned potential took the relaxation's first steps, and DFT finished it. No distortion of lower symmetry was looked for, except any that an order of spins or orbitals brings, so the crystal may be unstable against one.", "The values with spin–orbit coupling rest on a further run, with no atom moved. All the others leave it out.", "The hull is built from a list of measured and predicted phases of these elements, in the same method. Most of those were relaxed by a learned potential and then loosely by DFT, which in a few left the potential's cell as it was.", "In our tests the cohesive energies of 22 transition metals missed by 0.4 eV per atom on average, and a compound carries its elements' errors in proportion.", "A label such as In1 counts that element's sites, in the structure's order.", "The formation energy is relative to fcc Ag, fcc In and trigonal Te.", "r²SCAN+rVV10 puts Cu's and Ag's filled d levels too high, so such a compound's gap is typically 0.6 to 1.1 eV too narrow, and can close."], "caution": "Some of these results are doubtful; see the notes after them.", "values": {"formation_energy_eV_per_atom": -0.339, "energy_above_hull_meV_per_atom": 62, "cohesive_energy_eV_per_atom": 2.94, "band_gap_eV": 0.0, "states_at_fermi_level_per_eV_per_atom": null, "unenhanced_sommerfeld_coefficient_mJ_per_K2_per_mol_of_atoms": null, "density_g_per_cm3": 6.19, "volume_Å3_per_atom": 32.64, "magnetic_order": "none", "formation_energy_with_spin_orbit_eV_per_atom": -0.336, "band_gap_with_spin_orbit_eV": 0.0, "states_at_fermi_level_with_spin_orbit_per_eV_per_atom": null, "dimensions_of_bonding": 3, "is_polar": false, "nearest_neighbours_Å": {"Ag–Te": 2.75, "In–Te": 2.84}, "neighbours": {"Ag": "4 Te at 2.75 Å [AgTe₄ tetrahedron]", "In1": "4 Te at 2.84 Å [InTe₄ tetrahedron]", "In2": "6 Te (3 at 2.91 and 3 at 3.04 Å) [InTe₆ octahedron, angles 82 to 93°]", "Te1": "4 In (1 at 2.84 and 3 at 3.04 Å)", "Te2": "1 Ag at 2.75 Å and 3 In at 2.91 Å"}, "lowest_mixture_of_other_formulas": [{"formula": "In2Te3", "space_group": "Cc", "share_of_atoms": 0.714, "formation_energy_eV_per_atom": -0.42, "structure_is_from": "our own calculations"}, {"formula": "AgInTe2", "space_group": "I-42d", "share_of_atoms": 0.286, "formation_energy_eV_per_atom": -0.325, "structure_is_from": "the Materials Project"}], "energy_above_that_mixture_meV_per_atom": 54}, "measured": ["Measured on AgIn5Te8 (alloy, I-42m): band gap 0.99 eV (UV-vis absorption).", "Measured on AgIn5Te8 (P-42m): formation enthalpy -507 kJ/mol (at 298 K, by electromotive force measurements).", "Measured on AgIn5Te8 (P-42m): formation enthalpy -507.1 kJ/mol (powder, 298 K, solid-state EMF at 420-489 K).", "Measured on AgIn5Te8 (P-42m): formation enthalpy -507 kJ/mol, or -0.375 eV per atom (at 298 K, by electromotive force measurements)."], "structure": {"cell": {"a": 12.227}, "sites": [["Ag", "4a", 0, 0, 0], ["In", "4c", 0.25, 0.25, 0.25], ["In", "16e", 0.6319, 0.6319, 0.6319], ["Te", "16e", 0.3843, 0.3843, 0.3843], ["Te", "16e", 0.87, 0.87, 0.87]], "relaxed_in": "r²SCAN+rVV10", "before_relaxation": {"source": "a calculated one from the Alexandria database", "space_group": "F-43m", "cell": {"a": 12.404}, "sites": [["Ag", "4a", 0, 0, 0], ["In", "4c", 0.25, 0.25, 0.25], ["In", "16e", 0.632, 0.632, 0.632], ["Te", "16e", 0.385, 0.385, 0.385], ["Te", "16e", 0.8697, 0.8697, 0.8697]]}}, "notes_on_the_results": {"notes": ["Through its 4 Te, Ag shares corners with 12 In. Through its 4 Te, In1 shares corners with 12 In (In–Te–In 120°). Through its 6 Te, In2 shares edges with 6 In, and corners with 3 Ag and 3 In (In–Te–In 120°).", "The crystal lies 62 meV per atom above another structure of this formula, one from the Materials Project in space group C2. That structure has a formation energy of −0.401 eV per atom and 35.0 Å³ per atom, and is listed with 14 atoms in its primitive cell. On its own mesh of k-points, that structure's gap is 0.5 eV in r²SCAN+rVV10 (a full calculation, which looks between those k-points, may find it up to 1 eV narrower, or closed).", "Another structure of this formula, one from the Materials Project in space group P-42m, lies 58 meV per atom below the crystal.", "The relaxed crystal is itself among the listed phases, one built by analogy with a form of AgIn₅S₈.", "No lower state came from starting with parallel spins.", "It has no gap, as the valence and conduction bands overlap, by at least 0.27 eV.", "With spin–orbit coupling it has no gap, as the valence and conduction bands overlap by at least 0.18 eV. Without it there is none, as they overlap by at least 0.27 eV. The two overlaps come from different k-points, so a change in them needn't all be the coupling's.", "No value is given for the states at the Fermi level or the Sommerfeld coefficient, since the states vary too steeply with energy there for an average to describe them."], "on_the_method": {"known_error": "On compounds with a large volume per atom in our tests, it missed measured formation enthalpies by 0.06 eV per atom and volumes by 1.7% on average. Its competing phases and elements may have used any of our builds. Put on one zero, their energies agreed within 0.13 meV per atom in nine of ten, but about one magnetic run in fifty ended in another state."}}, "run_times": {"relaxation_and_ground_state": ["The learned potential PET-MAD, first guess at the structure, which DFT may not use (14 atoms): 24 s on 4 vCPUs (Intel Xeon).", "r²SCAN+rVV10 single point, 5 runs (14 atoms): from 21 s (4×4×4 k-mesh, light settings) to 37 s (4×4×4 k-mesh, spin-polarised, light settings) on 4 vCPUs (Intel Xeon), summing to 2.4 min.", "r²SCAN+rVV10 relaxation (14 atoms, 5×5×5 k-mesh, 7 steps): 15 s on 16 vCPUs (Intel Xeon).", "r²SCAN+rVV10 single point with band energies, 2 runs (14 atoms, 5×5×5 k-mesh): 14 s (bands at 29 k-points) and 36 s (bands at 72 k-points) on 16 vCPUs (Intel Xeon).", "r²SCAN+rVV10 single point with band energies (14 atoms, 5×5×5 k-mesh, bands at 9 k-points): 51 s on 4 vCPUs (Intel Xeon).", "r²SCAN+rVV10 single point with density of states (14 atoms, 4×4×4 k-mesh, 8×8×8 k-mesh for the density of states): 27 s on 16 vCPUs (Intel Xeon).", "r²SCAN+rVV10+SOC single point with density of states (14 atoms, 4×4×4 k-mesh, 8×8×8 k-mesh for the density of states): 35 s on 16 vCPUs (Intel Xeon).", "r²SCAN+rVV10+SOC single point with band energies (14 atoms, 4×4×4 k-mesh, bands at 8 k-points): 19 s on 16 vCPUs (AMD EPYC).", "Together these used 54 vCPU-minutes."]}}